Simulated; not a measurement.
{"formula": "CrPS4", "space_group": "P-1", "property": "magnetic ordering temperature, exchange couplings and magnons", "method": {"name": "r²SCAN+rVV10 fit to collinear orders' energies, with a classical Monte Carlo", "program": "The DFT code and UppASD 6.0.2", "known_error": "On insulators in our tests, it came within a quarter of the measured ordering temperature for 8 of 17, and was mostly too high."}, "notes": ["The couplings are from the energies of collinear orders, with the relaxed crystal held. 16 runs were made, in cells of up to 24 atoms. The k-meshes have 18 to 36 points.", "The Curie–Weiss temperature is much rougher than an ordering temperature, and can have the wrong sign where couplings compete.", "A coupling's neighbours are the number of such pairs that an atom of its first site has, on average.", "With the same couplings, quantum spins S would have mean-field and Curie–Weiss temperatures (S + 1)/S times as large as these classical ones.", "For Cr, Mn, Fe and Ni, r²SCAN's couplings are about 1.2 to 2.2 times too strong (judging by Alaei et al., arXiv:2504.15764). Classical spins order too low, which partly hides that in the temperature.", "The remaining notes are on the crystal's structure and ground state.", "Without a U, the gap in r²SCAN+rVV10 of a compound with moments on an open d shell can be several times too narrow.", "r²SCAN+rVV10 can choose the wrong magnetic order, or give one to a crystal that really has none."], "caution": "Some of these results are doubtful; see the notes after them.", "structure": {"cell": {"a": 5.846, "b": 6.639, "c": 6.848, "alpha": 85.11, "beta": 80.77, "gamma": 89.89}, "sites": [["Cr", "2i", 0.2273, 0.3811, 0.1218], ["P", "2i", 0.2915, 0.7191, 0.7781], ["S", "2i", 0.0601, 0.7358, 0.5916], ["S", "2i", 0.0755, 0.7237, 0.0529], ["S", "2i", 0.4375, 0.0917, 0.247], ["S", "2i", 0.4524, 0.4377, 0.7838]], "relaxed_in": "r²SCAN+rVV10", "starting_structure": "a calculated one from the Alexandria database"}, "values": {"neel_temperature_K": 19, "mean_field_temperature_K": 144, "curie_weiss_temperature_K": 139, "model_keeps_the_order": true, "magnon_bandwidth_meV": 48, "fastest_magnon_speed_km_per_s": 1.5, "mean_spins_with_what_they_induce_μB": {"Cr": 3.0}, "chief_couplings": [{"pair": "Cr–Cr", "distance_Å": 3.65, "neighbours": 1, "spins": "parallel", "J_meV": 17.9}, {"pair": "Cr–Cr", "distance_Å": 3.65, "neighbours": 1, "spins": "parallel", "J_meV": 17.8}, {"pair": "Cr–Cr", "distance_Å": 5.77, "neighbours": 1, "spins": "opposed", "J_meV": -0.6}, {"pair": "Cr–Cr", "distance_Å": 5.85, "neighbours": 2, "spins": "parallel", "J_meV": 0.41}]}, "measured": ["Measured on CrPS4 (C2/m): Néel temperature 36 K (bulk, A-type, approximate).", "Measured on CrPS4 (C2/m): Néel temperature 37.9 K (by magnetometry, on a single crystal)."], "ground_state": {"method": "r²SCAN+rVV10", "program": "dft", "energy_above_hull_meV_per_atom": 48, "magnetic_order": "antiferromagnetic"}, "notes_on_the_results": {"notes": ["They are fitted to E = −Σ J e·e over pairs of unit vectors, so a positive J favours parallel spins. There are 7 couplings, out to 6.6 Å, which take in those of longer bonds. Of the couplings, 3 are too small to tell from none, and taken as none. The fit misses the energies by 0.18 meV per spin, where those energies span 37 meV per spin.", "All of one atom's couplings add up to: Cr +37.2 meV. In such a sum each counts as positive where it favours this order. In the model, parallel spins lie 0.61 meV per spin above this order, with the structure held.", "In the model this order is stable against every small turn, so no spiral, canting or other order lies lower.", "In one direction its order has next to no stiffness, since its layers or chains are hardly coupled or since couplings cancel, and a lone layer or chain of such spins never quite orders. So the Monte Carlo's figure is only an estimate: the temperature at which the order spreads across the finite sample that was simulated, or across one of its layers. Whether and where the real crystal orders would depend on its anisotropy and on quantum fluctuations, which are left out.", "The magnons are from linear spin-wave theory without anisotropy. The long waves' speed in the slowest direction couldn't be settled.", "The remaining notes are on the crystal's structure and ground state.", "The crystal lies 48 meV per atom above another structure of this formula, in space group C2/m."]}, "run_times": {"this_property": ["r²SCAN+rVV10 single point, 16 runs (spin-polarised): from 6 s (12 atoms, 36 k-points) to 11 s (24 atoms, 24 k-points) on 16 vCPUs (AMD EPYC), summing to 2.2 min.", "UppASD, classical Heisenberg Monte Carlo temperature scan with the model's ground state and spin waves (4 spins and 10 couplings per cell, supercells of some thousands of spins): 14 s on 16 vCPUs (Intel Xeon).", "Together these used 39 vCPU-minutes."]}}